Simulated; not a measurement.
{"formula": "Y2Pd3Au2", "space_group": "C2/m", "property": "optical response and colour of a metal", "method": {"name": "r²SCAN", "program": "dft", "known_error": "In our tests on 21 metals, its reflectance near 633 nm missed the measured one by 4 percentage points in the median, but by 19 to 28 in copper, TiN and AuAl₂, and in an earlier test by 38 in VN."}, "notes": ["The spectrum is that of independent particles, without local fields or spin–orbit coupling. The free electrons' damping isn't calculated, but taken as 0.1 eV. The transitions between bands are smeared by 0.1 eV, and their lifetimes, which would smooth peaks and dips, are left out.", "A reflectance is a flat surface's at normal incidence, and the colour is that of its mirror reflection in daylight. They and ε are means over polarisations. The film is free-standing and has that mean ε, and the sunlight is AM1.5G. The sphere is far smaller than the wavelength, and a value for a range is a mean over photon energy. The dip is the lowest clear local minimum from 390 to 750 nm, and its place is only rough.", "r²SCAN puts the filled d bands of Au too high, so any transitions from them begin too low, in a true metal by some tenths of an eV.", "The lowest plasmon is taken as the first energy at which ε₁ rises through zero with an ε₂ under 2, or under 5 if that zero is sharp. The strongest peak of energy loss can lie far higher. Over 8 eV ε₁ often grazes zero, so the plasmon can be many eV wide, and another zero could have counted. Its energy hasn't been tested against measurement."], "values": {"unscreened_plasma_energy_of_free_electrons_eV": 3.72, "least_unscreened_plasma_energy_over_polarisations_eV": 3.35, "polarisation_of_plasmon_and_onset": "in the direction in which the crystal conducts best", "lowest_plasmon_eV": 10.64, "interband_onset_eV": null, "reflectance_percent": {"450 nm": 41, "550 nm": 45, "633 nm": 48, "650 nm": 49}, "permittivity_at_633_nm": {"ε1": 0.45, "ε2": 14}, "dip_in_reflectance": {"wavelength_nm": 430, "reflectance_percent": 41}, "interband_ε2": {"0.5 eV": 44, "0.75 eV": 38, "1 eV": 28, "1.25 eV": 23, "1.5 eV": 19, "2 eV": 14, "3 eV": 12, "5 eV": 9.0}, "colour_CIELAB": {"L*": 73, "a*": 2, "b*": 4, "C*": 4}, "sunlight_absorbed_by_an_opaque_piece_percent": 48, "daylight_through_a_10_nm_film_percent": 33, "width_of_hyperbolic_range_eV": 0.0, "absorption_of_a_small_sphere_in_water_um2_per_um3": {"400 to 700 nm": 17, "700 to 1350 nm": 6.7}, "mean_interband_ε2_from_800_to_2500_nm": 29}, "structure": {"cell": {"a": 9.583, "b": 4.028, "c": 6.841, "beta": 95.52}, "sites": [["Y", "4i", 0.4176, 0, 0.2598], ["Pd", "2a", 0, 0, 0], ["Pd", "4i", 0.2906, 0, 0.8657], ["Au", "4i", 0.1371, 0, 0.4152]], "relaxed_in": "r²SCAN", "starting_structure": "a calculated one from the Alexandria database"}, "ground_state": {"method": "r²SCAN", "program": "dft", "energy_above_hull_meV_per_atom": 55, "magnetic_order": "none"}, "notes_on_the_results": {"notes": ["The free electrons' plasma energy is 3.72 eV (4.1 along a, 3.7 along b and 3.3 perpendicular to the ab plane). The plasmon is given for light polarised in the direction in which the crystal conducts best. That polarisation's ε₁ first rises through zero at 1.69 eV, but with an ε₂ of 13 that is too damped to count as a plasmon. The lowest zero that is sharp, or has little loss, is the plasmon at 10.64 eV.", "For light polarised in the direction in which the crystal conducts best, the ε₂ of the transitions between bands is already over 1 at 0.3 eV, the lowest energy that is looked at, so no onset is given. A clear window, in which it stays under 1 just above the plasmon, is looked for only where the plasmon lies under 5 eV.", "At 633 nm, by axis, ε is −3.8 + 14i along b, 1.0 + 16i at 41° from c and 4.2 + 12i at 36° from a. Depending on the polarisation, the reflectance runs from 40 to 54%, a contrast of 14 points.", "The absorption of a small sphere of it in water has no strong, clear peak between 0.5 and 5 eV, but rises to 54 μm² per μm³ by 5 eV. The sphere's plasmon needs ε₁ near −3.5 and a small ε₂.", "From 0.87 eV to 2.21 eV, ε₁ is negative for one polarisation and positive for another, and that is the widest of several such stretches. But to count as hyperbolic it has to be larger in size than ε₂ in both, and no such range is 0.05 eV wide. Within that stretch it comes nearest at 1.92 eV, where ε is −4.2 + 15i along b and 3.7 + 12i at 38° from a."]}, "run_times": {"this_property": ["r²SCAN single point with independent-particle optics (7 atoms, 540 k-points, 270-point k-mesh for the optics, 122 bands, k·p interpolation between the k-points): 90 s on 4 vCPUs (AMD EPYC)."]}}